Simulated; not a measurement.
{"formula": "SrAcCoO4", "space_group": "Ama2", "property": "electric field gradients and quadrupole couplings", "method": {"name": "r²SCAN+U (U = 2.3 eV on Co)", "program": "dft", "known_error": "In our tests on 74 crystals, none a known magnet or with a U, 83 quadrupole couplings lay typically 10% from the measured ones, but small ones can be far off, and in four salts with nearly degenerate d orbitals Fe's Mössbauer splittings were mostly 1.6 to 3 times too large."}, "notes": ["The gradients are for atoms at rest. Vzz is the tensor's principal value of largest size. A coupling is the size of eQVzz/h, for the isotope's tabulated quadrupole moment Q (Stone, IAEA, INDC(NDS)-0833, 2021). A site's number counts its element's sites in the structure's order.", "We haven't compared a gradient at Ac with measurement, so the known error doesn't cover it.", "The gradients are those of the magnetic state, whose order, uneven filling of the orbitals or slight distortion can give a site a gradient or an asymmetry that the structure's symmetry forbids. Where it makes a site's atoms differ, the largest is given. An NQR line leaves out the hyperfine field of that order, which would split it.", "The values leave out spin–orbit coupling.", "The remaining notes are on the crystal's structure and ground state.", "r²SCAN+U can choose the wrong magnetic order, or give one to a crystal that really has none.", "With a U, an order of the d orbitals can distort a crystal far more than it really does."], "caution": "Some of these results are doubtful; see the notes after them.", "structure": {"cell": {"a": 5.473, "b": 12.827, "c": 5.477}, "sites": [["Sr", "4b", 0.25, 0.1086, 0], ["Co", "4b", 0.25, 0.251, 0.4995], ["Ac", "4b", 0.25, 0.3882, 0.9959], ["O", "4b", 0.25, 0.084, 0.4959], ["O", "4b", 0.25, 0.4122, 0.5017], ["O", "8c", 0.0005, 0.2511, 0.2493]], "relaxed_in": "r²SCAN+U (U = 2.3 eV on Co)", "starting_structure": "a guess, made by putting other elements into another crystal's structure, and relaxing or resizing it with learned potentials"}, "values": {"sites": {"Sr": {"Vzz_1e21_V_per_m2": -2.45, "asymmetry": 0.52, "isotope": "87Sr", "quadrupole_coupling_size_MHz": 18.1, "highest_NQR_line_MHz": 2.95}, "Co": {"Vzz_1e21_V_per_m2": 10.8, "asymmetry": 0.45, "Vzz_axis": "at 53° to its shortest bond (to O)", "isotope": "59Co", "quadrupole_coupling_size_MHz": 110, "highest_NQR_line_MHz": 23.0}, "Ac": {"Vzz_1e21_V_per_m2": -13.4, "asymmetry": 0.15}, "O1": {"Vzz_1e21_V_per_m2": 3.66, "asymmetry": 0.06, "isotope": "17O", "quadrupole_coupling_size_MHz": 2.26, "highest_NQR_line_MHz": 0.678}, "O2": {"Vzz_1e21_V_per_m2": 5.93, "asymmetry": 0.1, "isotope": "17O", "quadrupole_coupling_size_MHz": 3.67, "highest_NQR_line_MHz": 1.1}, "O3": {"Vzz_1e21_V_per_m2": 10.9, "asymmetry": 0.13, "isotope": "17O", "quadrupole_coupling_size_MHz": 6.72, "highest_NQR_line_MHz": 2.01}}}, "ground_state": {"method": "r²SCAN+U", "program": "dft", "energy_above_hull_meV_per_atom": 5, "magnetic_order": "ferromagnetic"}, "notes_on_the_results": {"notes": ["By Löwdin's projections, Co's d orbitals hold 7.14 electrons, and dxy + dx²−y² − (dxz + dyz)/2 − dz² is +0.39, with z along the axis of Vzz. These counts move charge from anions to cations, so they compare only between sites with like neighbours, and to about 0.03 electron. A positive imbalance makes Vzz more positive, but uneven p orbitals, which aren't counted, often outweigh it.", "At Sr, Ac, O1, O2 and O3, a coarser mesh of k-points may change the gradient by up to a quarter, or by 0.04 × 10²¹ V/m² where it is small.", "The remaining notes are on the crystal's structure and ground state.", "The crystal's structure is within 0.1 Å of space group Cmcm.", "The crystal's relaxation began in space group Cmcm with 14 atoms in the primitive cell, and didn't keep that symmetry.", "The crystal lies 5 meV per atom above another structure of this formula, one built by analogy with a form of SrLaCoO₄, in space group Fmm2.", "The electrons with a U may settle in several states, and this is the lowest that a search found in this cell.", "The crystal comes out as a metal with its U, which suits insulators: a U favours moments, and an order of charges or orbitals that would open a gap can be missed."]}, "run_times": {"this_property": ["r²SCAN+U single point with electric field gradients, 2 runs (14 atoms, spin-polarised): 2.2 min (504 k-points) and 3.1 min (972 k-points) on 16 vCPUs (Intel Xeon).", "r²SCAN+U single point (14 atoms, 504 k-points, spin-polarised): 2.3 min on 16 vCPUs (Intel Xeon).", "Together these used 2.0 vCPU-hours."]}}